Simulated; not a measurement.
{"formula": "Cd3Tl2Sb3", "space_group": "C2/m", "property": "lattice thermal conductivity", "of": {"temperature_K": 600}, "method": {"name": "the phonons' Boltzmann equation with three-phonon, four-phonon and isotope scattering, and wave-like tunnelling between branches, on forces from r²SCAN+rVV10", "program": "The DFT code, phono3py 4.13 and FourPhonon 1.3, with our own scripts for the force constants", "known_error": "In our tests near 300 K, some in PBEsol, crystals that were too anharmonic for this method or had imaginary modes came out at 0.3 to 4 times the measured value."}, "notes": ["The crystal is taken as perfectly ordered, and any mixing of its elements on one kind of site, as in a solid solution, would usually lower the conductivity, and greatly if their masses differ widely.", "An element's sites are numbered in the order in which the structure lists them.", "Wavevectors q are in the reciprocal axes of the conventional cell.", "The vibrations are calculated without spin–orbit coupling, which can shift them with such heavy atoms.", "The remaining notes are on the crystal's structure and ground state.", "The ground state's band edges weren't searched for again with spin–orbit coupling, so its gap with that may be too wide. The ground state's two gaps alone don't show whether spin–orbit coupling has inverted the bands.", "With spin–orbit coupling a gap in r²SCAN+rVV10 is usually too narrow, unless the bands are inverted, so it needn't be nearer the real one than the gap without."], "caution": "Some of these results are doubtful; see the notes after them.", "structure": {"cell": {"a": 17.326, "b": 4.898, "c": 11.945, "beta": 112.95}, "sites": [["Cd", "4i", 0.0542, 0, 0.2746], ["Cd", "4i", 0.366, 0, 0.3383], ["Cd", "4i", 0.3948, 0, 0.9283], ["Tl", "4i", 0.1791, 0, 0.891], ["Tl", "4i", 0.3111, 0, 0.6077], ["Sb", "4i", 0.0876, 0, 0.5299], ["Sb", "4i", 0.19, 0, 0.1862], ["Sb", "4i", 0.4661, 0, 0.186]], "relaxed_in": "r²SCAN+rVV10", "starting_structure": "a calculated one from the Materials Project"}, "values": {"conductivity_W_per_m_K": null}, "ground_state": {"method": "r²SCAN+rVV10", "program": "dft", "energy_above_hull_meV_per_atom": 0, "magnetic_order": "none"}, "notes_on_the_results": {"notes": ["The conductivity isn't settled, since in displacements as large as thermal motion's at 600 K the cubic forces are 37.4% of the harmonic ones, and we trust force constants of the lattice at rest only up to 30%. The fitted force constants give no imaginary phonon.", "Its phonons' widths are on average 21.6% of their frequencies, counting none as over 100%, where we trust this perturbation theory only up to 8%. Without four-phonon scattering, whose calculated rates are unsure once they are so high, the mean width would be 11.9%. The solution itself came to 0.24 W/(m K), as a mean over directions. That and the figures below may be far off, and count as no values. In our tests, crystals that were too anharmonic mostly came out at 0.4 to 0.9 times their measured conductivities, but CuI at 4 times. The force constants were fitted to the forces in 86 randomly displaced supercells, with Born charges found by perturbation theory with r²SCAN.", "By direction, the solution came to 0.20 W/(m K) along a, 0.31 along b and 0.21 along c, and its principal values are 0.19, 0.23 and 0.31. The lowest lies 28° from a.", "The heat capacity is 1.41 MJ/(m³ K). In displacements as large as classical thermal motion's, the cubic forces are 37% of the harmonic ones. The strongest bonds set that figure, which says little of a loosely held atom. Over all the modes, most of which carry little heat, the phonons' widths are on average 21.6% of their frequencies, and would be 11.9% without four-phonon scattering. Four-phonon collisions make 35% of the scattering of those that carry the heat.", "Half of the heat is carried by phonons below 26 cm⁻¹, and nine tenths below 94, in a spectrum that reaches 166 and whose widest gap runs from 156 to 165. Half is carried by free paths of over 0.77 nm, in modes that hold 1.8% of the heat capacity. Half is carried by phonons that are faster than 1.1 km/s, and half by those that live longer than 0.96 ps. These medians follow whichever modes still carry the heat, so more scattering can raise them.", "By frequency, in steps of 20 cm⁻¹ from zero, the shares of the heat are 45, 17, 9, 10, 11, 2 and 4%, with 2% above 140. By branch, counted from the lowest at each wavevector, the first 6 carry 16, 22, 10, 2, 1 and 1%, and the other 42 together 48%.", "These are the 8 modes with the largest shares of the heat on this mesh of 450 wavevectors, each with its number of equivalent wavevectors, its frequency, speed and lifetime, and their joint share: branch 3 at q = (0, 0, 1/5), ×2, 17 cm⁻¹, 2.5 km/s, 5.6 ps, 3.5%; branch 2 at q = (0, 1/15, 0), ×2, 8 cm⁻¹, 1.6 km/s, 18 ps, 3.3%; branch 2 at q = (1/3, 1/15, −1/5), ×4, 12 cm⁻¹, 1.4 km/s, 6.8 ps, 2.2%; branch 2 at q = (1/3, 0, 0), ×2, 11 cm⁻¹, 1.5 km/s, 8.3 ps, 2.0%; branch 2 at q = (0, 0, 1/5), ×2, 9 cm⁻¹, 1.4 km/s, 9.9 ps, 1.9%; branch 2 at q = (1/3, 1/15, 0), ×4, 11 cm⁻¹, 1.3 km/s, 6.6 ps, 1.8%; branch 2 at q = (0, 1/15, 1/5), ×4, 10 cm⁻¹, 1.2 km/s, 7.8 ps, 1.8%; branch 1 at q = (1/3, 0, 0), ×2, 9 cm⁻¹, 1.2 km/s, 12 ps, 1.7%. The modes nearest Γ also stand for the longer waves that the mesh misses, so their shares, and those of the lowest frequencies, depend on the mesh. The four-phonon rates are sampled at random, so the lifetime and share of a mode that is scattered mostly that way can be far off.", "It would be 23% higher without four-phonon scattering, the same with one isotope of each element, and the same by relaxation times, which treat every collision as resisting the flow. Tunnelling between modes gives 69% of it, or 0.17 W/(m K), which is left out of the shares of the heat above. Our own correction for the longest sound waves, which phono3py's mesh samples poorly, gives 4% of the conductivity. In grains of 100 nm, whose walls scatter every phonon, it is 0.24 W/(m K), or 100% as much. That includes 0.17 W/(m K) of tunnelling, which was calculated again with the walls' scattering added to the modes' widths. Of the heat in those grains, tunnelling aside, half is carried below 30 cm⁻¹ and nine tenths below 95, and the lowest three branches carry 46%. With tunnelling, the conductivity within such a grain is 0.19 W/(m K) along a, 0.30 along b and 0.20 along c. Tunnelling isn't calculated again for the mean values without four-phonon scattering and with one isotope of each element, but is held at 0.17 W/(m K).", "By the fitted force constants, the lowest optical mode at Γ is 23 cm⁻¹, with 83% of its kinetic energy on Tl (75% on Tl2); and the lowest mode of the waves that double the cell, at q = (0, 0, 1/2), is 12 cm⁻¹, moving the atoms mostly along a, with 41% of its kinetic energy on Tl (33% on Tl2), 33% on Sb (12% on Sb1 and 11% on Sb2) and 26% on Cd (14% on Cd2). Under 40 cm⁻¹ the fit can be off by tens of cm⁻¹, and can hide a weak instability. A mode can be low because its atoms are heavy, so these shares needn't show which atom is held most loosely.", "At 600 K its phonons are strongly damped. Heat then also shifts their frequencies, which is left out, and can change the value by a third or more.", "A separate calculation of its harmonic spectrum, by frozen waves, found no imaginary mode at its own wavevectors.", "The remaining notes are on the crystal's structure and ground state.", "In r²SCAN+rVV10, a gap as narrow as this crystal's is often half the real one, or less."]}, "run_times": {"this_property": ["Drawing of randomly displaced supercells: 1 s on 4 vCPUs (AMD EPYC).", "r²SCAN+rVV10 single point, 90 runs: from 15 s (48 atoms, 12 k-points) to 3.6 min (80 atoms, 12 k-points) on 16 vCPUs, summing to 1.8 h.", "r²SCAN DFPT permittivity and Born charges with their ground state (16 atoms, 108 k-points, 300-point k-mesh for the density and further k-points of its own for the field's response): 5.8 min on 16 vCPUs (AMD EPYC).", "phono3py and FourPhonon, phonon Boltzmann transport with three-phonon scattering and randomly sampled four-phonon processes, after a fit of force constants to given forces (16 atoms, 450 three-phonon q-points): 5.2 min on 16 vCPUs (AMD EPYC).", "Together these used 32 vCPU-hours."]}}